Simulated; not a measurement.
{"formula": "C6H14I4N2O2Zn", "space_group": "P-1", "property": "relaxed structure and formation energy", "method": {"name": "r²SCAN+rVV10", "program": "dft", "known_error": "On molecular and organic crystals with hydrogen in our tests, none with a Hubbard U, it put 14 formation energies 0.1 eV per atom below their measured enthalpies, and made volumes 5% too small, on average. Its competing phases and elements may have used any of our builds. Put on one zero, their energies agreed within 0.13 meV per atom in nine of ten, but about one magnetic run in fifty ended in another state."}, "notes": ["The values with spin–orbit coupling rest on a further run, with no atom moved. All the others leave it out.", "The hull is built from a list of measured and predicted phases of these elements, in the same method. Most of those were relaxed by a learned potential and then loosely by DFT, which in a few left the potential's cell as it was.", "The formation energy leaves out zero-point energy, which matters with so much hydrogen, and in our tests those of compounds rich in N–H bonds lay 0.06 to 0.19 eV per atom below their measured enthalpies.", "The cohesive energy is relative to free atoms, and not to free molecules.", "An organic compound can lie far above the hull and still keep, since its bonds change only over high barriers.", "The groups are judged by their atoms' distances, and leave out bonds to metals.", "A label such as N1 counts that element's sites, in the structure's order.", "The formation energy is relative to N₂ molecules, H₂ molecules, hcp Zn, graphite, O₂ molecules and solid I₂.", "In a crystal of molecules, the gap in r²SCAN+rVV10 was typically 35 to 45% narrower than by G₀W₀ in our tests.", "With spin–orbit coupling a gap in r²SCAN+rVV10 is usually too narrow, so it needn't be nearer the real one than the gap without."], "caution": "Some of these results are doubtful; see the notes after them.", "structure": {"cell": {"a": 8.35, "b": 8.526, "c": 12.107, "alpha": 92.24, "beta": 102.54, "gamma": 103.09}, "sites": [["N", "2i", 0.1625, 0.3426, -0.0026], ["N", "2i", 0.2222, 0.8068, 0.5679], ["H", "2i", 0.0955, 0.5465, 0.2317], ["H", "2i", 0.105, 0.2705, 0.436], ["H", "2i", 0.0805, 0.3718, 0.9276], ["H", "2i", -0.0754, 0.4198, 0.1861], ["H", "2i", 0.1266, 0.3798, 0.0688], ["H", "2i", 0.1624, 0.8976, 0.5455], ["H", "2i", 0.1461, 0.2184, 0.9941], ["H", "2i", 0.2909, 0.8014, 0.86], ["H", "2i", 0.263, 0.8176, 0.6559], ["H", "2i", 0.3016, 0.5409, 0.4934], ["H", "2i", 0.3253, 0.8234, 0.5316], ["H", "2i", 0.365, 0.6859, 0.7949], ["H", "2i", 0.3428, 0.6189, 0.1188], ["H", "2i", 0.3635, 0.242, 0.8794], ["Zn", "2i", 0.2683, 0.9984, 0.2542], ["C", "2i", 0.0599, 0.3714, 0.464], ["C", "2i", 0.1073, 0.6481, 0.5312], ["C", "2i", 0.1699, 0.5225, 0.4959], ["C", "2i", 0.3372, 0.4234, -0.0012], ["C", "2i", 0.4112, 0.5673, 0.0664], ["C", "2i", 0.4233, 0.3543, 0.9322], ["O", "2i", 0.0175, 0.4932, 0.1622], ["O", "2i", 0.2624, 0.7228, 0.7939], ["I", "2i", 0.0262, 0.0928, 0.6973], ["I", "2i", 0.2379, 0.9453, 0.0336], ["I", "2i", 0.3827, 0.3098, 0.3022], ["I", "2i", 0.4678, 0.8243, 0.3531]], "relaxed_in": "r²SCAN+rVV10", "before_relaxation": {"source": "a measured one from the Crystallography Open Database", "space_group": "P-1", "cell": {"a": 8.398, "b": 8.611, "c": 12.54, "alpha": 92.82, "beta": 103.34, "gamma": 102.41}, "sites": [["N", "2i", 0.1699, 0.3378, 0], ["N", "2i", 0.2201, 0.8042, 0.5602], ["H", "2i", 0.0094, 0.583, 0.187], ["H", "2i", 0.094, 0.2863, 0.4405], ["H", "2i", 0.0981, 0.3571, 0.9407], ["H", "2i", 0.0976, 0.4541, 0.1886], ["H", "2i", 0.1441, 0.3725, 0.0604], ["H", "2i", 0.1609, 0.8786, 0.5476], ["H", "2i", 0.1632, 0.2331, 0.9987], ["H", "2i", 0.2618, 0.8068, 0.841], ["H", "2i", 0.2712, 0.8135, 0.6316], ["H", "2i", 0.278, 0.5361, 0.4908], ["H", "2i", 0.2967, 0.8171, 0.5209], ["H", "2i", 0.3327, 0.6863, 0.8036], ["H", "2i", 0.3546, 0.6013, 0.1122], ["H", "2i", 0.3724, 0.2634, 0.887], ["Zn", "2i", 0.2694, 0.9977, 0.2526], ["C", "2i", 0.0573, 0.373, 0.4647], ["C", "2i", 0.1066, 0.6451, 0.5283], ["C", "2i", 0.1663, 0.521, 0.4941], ["C", "2i", 0.3416, 0.4212, 0], ["C", "2i", 0.4136, 0.561, 0.0674], ["C", "2i", 0.424, 0.3581, 0.9322], ["O", "2i", 0.0187, 0.4959, 0.1569], ["O", "2i", 0.2506, 0.7316, 0.7918], ["I", "2i", 0.0234, 0.0897, 0.7002], ["I", "2i", 0.2398, 0.942, 0.0402], ["I", "2i", 0.3843, 0.3047, 0.3037], ["I", "2i", 0.468, 0.8264, 0.3524]]}}, "values": {"formation_energy_eV_per_atom": -0.424, "energy_above_hull_meV_per_atom": 95, "cohesive_energy_eV_per_atom": 3.93, "band_gap_eV": 3.61, "gap_is_direct": true, "least_direct_gap_eV": 3.61, "density_g_per_cm3": 2.93, "volume_Å3_per_atom": 14.07, "magnetic_order": "none", "formation_energy_with_spin_orbit_eV_per_atom": -0.421, "band_gap_with_spin_orbit_eV": 3.4, "least_direct_gap_with_spin_orbit_eV": 3.4, "covalent_groups_of_non_metals_per_formula_unit": {"C6H10N2": 1, "H2O": 2}, "dimensions_of_bonding": 0, "is_polar": false, "nearest_neighbours_Å": {"H–O": 0.97, "N–H": 1.03, "H–C": 1.08, "C–C": 1.38, "H–I": 2.56, "Zn–I": 2.61}, "neighbours": {"N1 and N2": "3 H at 1.03 to 1.04 Å and 1 C at 1.46 Å", "H1": "1 O at 0.97 Å, facing 1 I at 3.44 Å (O–H···I 147°, beyond van der Waals contact)", "H2, H10, H13 and H14": "1 C at 1.08 Å", "H3, H5 and H9": "1 N at 1.04 Å, facing 1 O at 1.82 to 1.95 Å (N–H···O 149 to 159°)", "H4": "1 O at 0.98 Å, facing 1 O at 1.82 Å (O–H···O 171°)", "H6": "1 N at 1.03 Å, facing 1 I at 2.99 Å (N–H···I 127°)", "H7 and H11": "1 N at 1.03 Å, facing 1 I at 2.64 to 2.68 Å (N–H···I 153 to 156°)", "H8 and H12": "1 O at 0.97 to 0.98 Å, facing 1 I at 2.56 to 2.62 Å (O–H···I 146 to 156°)", "Zn": "4 I (3 at 2.61 and 1 at 2.64 Å) [ZnI₄ tetrahedron, angles 106 to 115°]", "C1, C3, C5 and C6": "1 H at 1.08 Å and 2 C at 1.38 to 1.39 Å (C–C–C 118 to 119°)", "C2 and C4": "2 C at 1.38 to 1.39 Å and 1 N at 1.46 Å", "O1 and O2": "2 H at 0.97 to 0.98 Å (105 to 106° apart)", "I1, I3 and I4": "1 Zn at 2.61 Å", "I2": "1 H at 2.56 Å (bonded to another atom) and 1 Zn at 2.64 Å"}, "lowest_mixture_of_other_formulas": [{"formula": "NH4I", "space_group": "P4/nmm", "share_of_atoms": 0.414, "formation_energy_eV_per_atom": -0.499, "structure_is_from": "the Materials Project"}, {"formula": "H2O", "space_group": "R-3", "share_of_atoms": 0.207, "formation_energy_eV_per_atom": -1.067, "structure_is_from": "the Materials Project"}, {"formula": "C", "share_of_atoms": 0.19}, {"formula": "ZnI2", "space_group": "I4_1/acd", "share_of_atoms": 0.103, "formation_energy_eV_per_atom": -0.673, "structure_is_from": "the Materials Project"}, {"formula": "CH4", "space_group": "I-43m", "share_of_atoms": 0.086, "formation_energy_eV_per_atom": -0.258, "structure_is_from": "the Materials Project"}], "energy_above_that_mixture_meV_per_atom": 95}, "measured": ["The calculation began from the structure of COD 2208521 (Lemmerer and Billing, Acta Crystallographica E, 2006, doi:10.1107/S1600536806009093).", "Measured: volume 14.78 Å³/atom (293 K, diffraction)."], "notes_on_the_results": {"notes": ["DFT reaches this structure both by itself and after a learned potential has taken the relaxation's first steps. No distortion of lower symmetry was looked for, except any that an order of spins or orbitals brings, so the crystal may be unstable against one.", "The strongest bonds, judged by their lengths, form separate C₆H₁₀N₂, ZnI₄ and H₂O groups, and the shortest contact between those is H–O at 1.82 Å. That joins two of one kind of part, and not parts of different kinds. Between atoms other than H it is O–O at 2.79 Å.", "No moments survive from a start with parallel spins.", "The band gap is direct, at the zone-boundary point k = (0, 0.5, −0.5). The conduction bands are as low at a point near k = (0.13, 0.49, −0.36), to within 0.01 eV. Here k is in the reciprocal axes of the conventional cell.", "Its band edges weren't searched for again with spin–orbit coupling, so its gap with that may be too wide."]}, "run_times": {"relaxation_and_ground_state": ["The learned potential PET-MAD, first guess at the structure, which DFT may not use (58 atoms): 45 s on 4 vCPUs (AMD EPYC).", "r²SCAN+rVV10 single point, 3 runs (58 atoms, 12 k-points): from 12 s to 48 s (spin-polarised) on 16 vCPUs, summing to 74 s.", "r²SCAN+rVV10 relaxation, 3 runs (58 atoms): from 27 s (12 k-points, 10 steps) to 74 s (60 k-points, 2 steps) on 16 vCPUs (AMD EPYC), summing to 2.2 min.", "r²SCAN+rVV10 single point with band energies, 3 runs (58 atoms, 18 k-points): from 15 s (bands at 30 k-points) to 85 s (bands at 71 k-points) on 16 vCPUs, summing to 2.9 min.", "r²SCAN+rVV10+SOC single point with band energies (58 atoms, 12 k-points, bands at 13 k-points): 52 s on 16 vCPUs (Intel Xeon).", "Together these used 2.0 vCPU-hours."]}}